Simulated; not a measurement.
{"formula": "RbMgH3", "space_group": "P6_3/mmc", "property": "band gap under pressure", "method": {"name": "r²SCAN, from cells of slightly less and more volume with the shape and atoms relaxed, at 0 K", "program": "dft", "known_error": "In our tests of r²SCAN on nine mostly stiff crystals without moments, the gap's dE/d ln V was on average 1.0 eV from the measured one and its dE/dP 7 meV per GPa, though a soft crystal's error per GPa can be many times that."}, "notes": ["The remaining notes are on the crystal's structure and ground state.", "The gap in r²SCAN is typically 20 to 30% too narrow, by our tests."], "structure": {"cell": {"a": 5.885, "c": 14.271}, "sites": [["Rb", "2b", 0, 0, 0.25], ["Rb", "4f", "1/3", "2/3", 0.0956], ["Mg", "2a", 0, 0, 0], ["Mg", "4f", "1/3", "2/3", 0.654], ["H", "6h", 0.5239, 0.0478, 0.25], ["H", "12k", 0.166, 0.332, 0.5798]], "relaxed_in": "r²SCAN", "starting_structure": "a calculated one from the Materials Project"}, "values": {"gap_slope_with_pressure_meV_per_GPa": 110, "gap_slope_with_log_volume_eV": -3.51, "least_direct_gap_slope_with_log_volume_eV": -4.02, "hydrostatic_bulk_modulus_GPa": 32.0}, "ground_state": {"method": "r²SCAN", "program": "dft", "energy_above_hull_meV_per_atom": 0, "band_gap_eV": 3.26, "magnetic_order": "none"}, "notes_on_the_results": {"notes": ["With 2% less and more volume (steps of 0.02 in ln V), and the shape and atoms relaxed, the pressure changes by +0.66 and −0.62 GPa, which is a bulk modulus of 32.0 GPa. Each 1% of volume changes a by 0.34% and c by 0.32%.", "The r²SCAN gap changes by +71 meV when squeezed and by −70 meV when stretched, so dE/d ln V is −3.51 eV and dE/dP is 109.9 meV per GPa.", "The least direct gap changes by +81 meV when squeezed and by −79 meV when stretched, so its dE/d ln V is −4.02 eV and its dE/dP is 125.7 meV per GPa."]}, "run_times": {"this_property": ["r²SCAN relaxation in a fixed cell, 5 runs (30 atoms, 147 k-points): from 7 s (1 step) to 13 s (4 steps) on 16 vCPUs (AMD EPYC), summing to 50 s.", "r²SCAN single point with band energies, 3 runs (30 atoms, 32 k-points, bands at 21 k-points): 7 s each on 16 vCPUs (AMD EPYC), summing to 21 s.", "Together these used 19 vCPU-minutes."]}}